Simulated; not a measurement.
{"material": "Zn₀.₈₇₅Cd₀.₁₂₅Se₀.₃₁₂₅Te₀.₆₈₇₅/In₀.₄₃₇₅Al₀.₄₃₇₅Ga₀.₁₂₅As₀.₃₇₅P₀.₁₂₅Sb₀.₅ on ZnTe(110)", "family": "junctions between semiconductors of different families", "design": {"substrate": "ZnTe", "face": "110", "first": "Zn0.875Cd0.125Se0.3125Te0.6875", "second": "In0.4375Al0.4375Ga0.125As0.375P0.125Sb0.5"}, "junction": "Zn₀.₈₇₅Cd₀.₁₂₅Se₀.₃₁₂₅Te₀.₆₈₇₅/In₀.₄₃₇₅Al₀.₄₃₇₅Ga₀.₁₂₅As₀.₃₇₅P₀.₁₂₅Sb₀.₅ on ZnTe(110)", "substrate": "ZnTe", "face": "110", "method": "VASP. Each layer is strained to the substrate's lattice and relaxed in r²SCAN+rVV10. Its band edges are HSE06's, plus the shift that spin–orbit coupling gives the valence edge in r²SCAN. A superlattice of the two, relaxed in r²SCAN, lines them up. An alloy's conduction edge is the centre of its lowest unfolded valley. Its valence edge comes from the centre of its cell's three top levels, split again by the standard three-band formula, with its parents' calculated splitting under this strain and the cell's own strength of spin–orbit coupling.", "check_against_measurements": {"summary": "Against 14 measured junctions between families, the barrier for holes missed by 0.38 eV on average and by up to 0.75. Ten have germanium or its tin alloy as one side, six of them from one laboratory, and all ten steps came out too large in size. Only two join a III–V to a II–VI, and both came out about 0.2 eV too small. The other two, with silicon and copper chloride, came out 0.6 eV too small, and silicon-rich layers were left out of these rules after that was seen. Ten were measured on (001), where the offset depends on the interface's make-up, and all were calculated on (110). Barriers for electrons missed by 0.34 on average, their changes were no better than predicting none, and the gaps weren't scored.", "properties": {"barrier for holes": {"bar": "missed, with values 0.38 eV off on average against a bar of 0.34, though its error in a change is 0.17 where predicting no change has 0.49", "least_change_taken_as_resolved": "0.65 eV"}}, "failed": {"barrier for electrons": "an error in a change of 0.34 eV, against a bar of 0.17 and 0.33 for predicting no change"}}, "limits": "The atoms are at rest and the interfaces abrupt. Each layer is taken as coherent and uniform, whether or not it could be grown so. This method's gaps are mostly too small, by up to about 0.3 eV in cubic III–V compounds, 0.5 in cubic II–VI ones and 0.9 in ZnO, so it can close a narrow gap that is really open. Real interfaces between families mix and dope each other, which is left out. Against the centre of the top levels in cells of 256 atoms, in r²SCAN without spin–orbit coupling, an alloy's valence edge was mostly within 0.04 eV, but up to 0.12 too low in alloys of very unlike anions, whose highest, partly localised level lay up to 0.18 above it. The small cell also mixes the valleys, so the conduction edge can lie 0.3 eV above the cell's lowest level, and is then uncertain by about 0.1.", "definition": "A barrier is the step in energy that a carrier meets in passing from the first layer into the second, as the mean of the superlattice's two interfaces. For electrons it is the second layer's conduction edge less the first's, and for holes the first layer's valence edge less the second's.", "barriers_eV": {"HSE06": {"electrons": -0.168, "holes": -0.467}, "HSE06 with spin–orbit coupling": {"electrons": -0.168, "holes": -0.412}}, "alignment_as_calculated": "of type I, with both carriers in the second layer, though its smaller barrier is near enough to zero for the method's error to change the type", "first_layer": {"material": "Zn0.875Cd0.125Se0.3125Te0.6875", "cell": "one special quasirandom structure of 32 atoms", "unstrained_a_by_Vegards_law_A": 6.006, "mean_strain_in_plane_percent": 1.35, "strain_along_growth_axis_percent": -1.02, "mean_tensile_stress_in_plane_GPa": 1.3, "mean_bond_lengths_A": {"Cd–Se": 2.67, "Cd–Te": 2.778, "Zn–Se": 2.504, "Zn–Te": 2.645}, "band_gap_eV": {"HSE06": 1.756, "HSE06 with spin–orbit coupling": 1.566}, "HSE06_valleys_above_conduction_edge_eV": {"Γ": [0.0], "L": [0.78, 0.8, 0.97, 0.97], "X": [1.35, 1.35, 1.26], "Δ": [1.35, 1.34, 1.32]}, "splitting_of_top_two_valence_bands_from_its_parents_under_this_strain_eV": 0.101, "small_cells_own_highest_level_above_the_valence_edge_eV": 0.032, "structure_before_relaxing": {"cell_A": [[8.608, 0.0, 0.0], [0.0, 12.174, 0.0], [0.0, 0.0, 8.426]], "symbols": ["Zn", "Se", "Zn", "Se", "Zn", "Te", "Zn", "Se", "Zn", "Te", "Zn", "Te", "Zn", "Se", "Zn", "Te", "Zn", "Te", "Zn", "Te", "Zn", "Te", "Zn", "Se", "Zn", "Te", "Cd", "Te", "Cd", "Te", "Zn", "Te"], "positions_A": [[0.0, 0.0, 1.053], [0.0, 1.522, 3.16], [2.152, 3.044, 3.16], [2.152, 4.565, 1.053], [0.0, 0.0, 5.266], [0.0, 1.522, 7.373], [2.152, 3.044, 7.373], [2.152, 4.565, 5.266], [0.0, 6.087, 1.053], [0.0, 7.609, 3.16], [2.152, 9.13, 3.16], [2.152, 10.652, 1.053], [0.0, 6.087, 5.266], [0.0, 7.609, 7.373], [2.152, 9.13, 7.373], [2.152, 10.652, 5.266], [4.304, 0.0, 1.053], [4.304, 1.522, 3.16], [6.456, 3.044, 3.16], [6.456, 4.565, 1.053], [4.304, 0.0, 5.266], [4.304, 1.522, 7.373], [6.456, 3.044, 7.373], [6.456, 4.565, 5.266], [4.304, 6.087, 1.053], [4.304, 7.609, 3.16], [6.456, 9.13, 3.16], [6.456, 10.652, 1.053], [4.304, 6.087, 5.266], [4.304, 7.609, 7.373], [6.456, 9.13, 7.373], [6.456, 10.652, 5.266]]}, "structure_after_relaxing": {"cell_A": [[8.608, 0.0, 0.0], [0.0, 12.174, 0.0], [0.0, 0.0, 8.407]], "symbols": ["Zn", "Se", "Zn", "Se", "Zn", "Te", "Zn", "Se", "Zn", "Te", "Zn", "Te", "Zn", "Se", "Zn", "Te", "Zn", "Te", "Zn", "Te", "Zn", "Te", "Zn", "Se", "Zn", "Te", "Cd", "Te", "Cd", "Te", "Zn", "Te"], "positions_A": [[0.023, 0.141, 1.146], [0.019, 1.609, 3.153], [2.038, 3.105, 3.14], [2.102, 4.548, 1.038], [0.029, 0.138, 5.164], [0.034, 1.598, 7.361], [2.131, 3.161, 7.379], [2.011, 4.453, 5.268], [0.095, 6.055, 0.944], [0.112, 7.445, 3.18], [2.123, 9.127, 3.148], [2.111, 10.69, 1.043], [0.032, 5.96, 5.371], [0.02, 7.54, 7.339], [2.028, 9.062, 7.344], [2.115, 10.68, 5.251], [4.283, 0.05, 1.03], [4.29, 1.625, 3.164], [6.576, 3.045, 3.207], [6.473, 4.592, 1.045], [4.275, 0.028, 5.273], [4.286, 1.645, 7.342], [6.495, 3.093, 7.287], [6.617, 4.478, 5.25], [4.167, 5.945, 1.017], [4.175, 7.515, 3.091], [6.467, 9.065, 3.147], [6.496, 10.778, 0.97], [4.303, 5.817, 5.286], [4.295, 7.64, 7.413], [6.588, 9.046, 7.376], [6.492, 10.76, 5.345]]}}, "second_layer": {"material": "In0.4375Al0.4375Ga0.125As0.375P0.125Sb0.5", "cell": "one special quasirandom structure of 32 atoms", "unstrained_a_by_Vegards_law_A": 6.057, "mean_strain_in_plane_percent": 0.5, "strain_along_growth_axis_percent": -0.58, "mean_tensile_stress_in_plane_GPa": 0.7, "mean_bond_lengths_A": {"Al–As": 2.49, "Al–P": 2.401, "Al–Sb": 2.666, "Ga–As": 2.487, "Ga–P": 2.43, "Ga–Sb": 2.678, "In–As": 2.655, "In–P": 2.594, "In–Sb": 2.785}, "band_gap_eV": {"HSE06": 1.121, "HSE06 with spin–orbit coupling": 0.987}, "HSE06_valleys_above_conduction_edge_eV": {"Γ": [0.0], "L": [0.38, 0.37, 0.52, 0.49], "X": [0.66, 0.66, 0.6], "Δ": [0.68, 0.68, 0.62]}, "splitting_of_top_two_valence_bands_from_its_parents_under_this_strain_eV": 0.039, "small_cells_own_highest_level_above_the_valence_edge_eV": 0.097, "structure_before_relaxing": {"cell_A": [[8.608, 0.0, 0.0], [0.0, 12.174, 0.0], [0.0, 0.0, 8.541]], "symbols": ["Ga", "Sb", "In", "As", "Al", "P", "In", "As", "Al", "As", "Ga", "As", "Al", "As", "In", "Sb", "In", "Sb", "Al", "As", "In", "Sb", "In", "Sb", "In", "Sb", "Al", "Sb", "Al", "P", "Al", "Sb"], "positions_A": [[0.0, 0.0, 1.068], [0.0, 1.522, 3.203], [2.152, 3.044, 3.203], [2.152, 4.565, 1.068], [0.0, 0.0, 5.338], [0.0, 1.522, 7.473], [2.152, 3.044, 7.473], [2.152, 4.565, 5.338], [0.0, 6.087, 1.068], [0.0, 7.609, 3.203], [2.152, 9.13, 3.203], [2.152, 10.652, 1.068], [0.0, 6.087, 5.338], [0.0, 7.609, 7.473], [2.152, 9.13, 7.473], [2.152, 10.652, 5.338], [4.304, 0.0, 1.068], [4.304, 1.522, 3.203], [6.456, 3.044, 3.203], [6.456, 4.565, 1.068], [4.304, 0.0, 5.338], [4.304, 1.522, 7.473], [6.456, 3.044, 7.473], [6.456, 4.565, 5.338], [4.304, 6.087, 1.068], [4.304, 7.609, 3.203], [6.456, 9.13, 3.203], [6.456, 10.652, 1.068], [4.304, 6.087, 5.338], [4.304, 7.609, 7.473], [6.456, 9.13, 7.473], [6.456, 10.652, 5.338]]}, "structure_after_relaxing": {"cell_A": [[8.608, 0.0, 0.0], [0.0, 12.174, 0.0], [0.0, 0.0, 8.516]], "symbols": ["Ga", "Sb", "In", "As", "Al", "P", "In", "As", "Al", "As", "Ga", "As", "Al", "As", "In", "Sb", "In", "Sb", "Al", "As", "In", "Sb", "In", "Sb", "In", "Sb", "Al", "Sb", "Al", "P", "Al", "Sb"], "positions_A": [[0.061, -0.044, 0.945], [-0.054, 1.485, 3.179], [2.095, 3.296, 3.219], [2.021, 4.743, 1.02], [-0.017, 0.09, 5.494], [0.045, 1.391, 7.5], [1.966, 3.13, 7.45], [2.111, 4.823, 5.392], [-0.009, 6.133, 1.068], [0.032, 7.538, 3.163], [1.972, 9.107, 3.095], [2.0, 10.564, 1.104], [0.077, 6.22, 5.316], [-0.083, 7.466, 7.474], [2.146, 8.965, 7.513], [2.032, 10.614, 5.254], [4.204, -0.18, 1.105], [4.372, 1.707, 3.133], [6.529, 3.197, 3.072], [6.614, 4.646, 1.1], [4.356, -0.052, 5.263], [4.269, 1.57, 7.486], [6.648, 3.014, 7.534], [6.487, 4.698, 5.271], [4.339, 6.059, 0.967], [4.263, 7.699, 3.254], [6.633, 9.001, 3.202], [6.562, 10.482, 1.011], [4.216, 6.17, 5.464], [4.37, 7.568, 7.395], [6.435, 8.835, 7.437], [6.608, 10.503, 5.378]]}}, "superlattice_before_relaxing": {"cell_A": [[8.608, 0.0, 0.0], [0.0, 12.174, 0.0], [0.0, 0.0, 33.847]], "symbols": ["Zn", "Se", "Zn", "Se", "Zn", "Te", "Zn", "Se", "Zn", "Te", "Zn", "Te", "Zn", "Se", "Zn", "Te", "Zn", "Te", "Zn", "Te", "Zn", "Te", "Zn", "Se", "Zn", "Te", "Cd", "Te", "Cd", "Te", "Zn", "Te", "Zn", "Se", "Zn", "Se", "Zn", "Te", "Zn", "Se", "Zn", "Te", "Zn", "Te", "Zn", "Se", "Zn", "Te", "Zn", "Te", "Zn", "Te", "Zn", "Te", "Zn", "Se", "Zn", "Te", "Cd", "Te", "Cd", "Te", "Zn", "Te", "Ga", "Sb", "In", "As", "Al", "P", "In", "As", "Al", "As", "Ga", "As", "Al", "As", "In", "Sb", "In", "Sb", "Al", "As", "In", "Sb", "In", "Sb", "In", "Sb", "Al", "Sb", "Al", "P", "Al", "Sb", "Ga", "Sb", "In", "As", "Al", "P", "In", "As", "Al", "As", "Ga", "As", "Al", "As", "In", "Sb", "In", "Sb", "Al", "As", "In", "Sb", "In", "Sb", "In", "Sb", "Al", "Sb", "Al", "P", "Al", "Sb"], "positions_A": [[0.023, 0.141, 1.146], [0.019, 1.609, 3.153], [2.038, 3.105, 3.14], [2.102, 4.548, 1.038], [0.029, 0.138, 5.164], [0.034, 1.598, 7.361], [2.131, 3.161, 7.379], [2.011, 4.453, 5.268], [0.095, 6.055, 0.944], [0.112, 7.445, 3.18], [2.123, 9.127, 3.148], [2.111, 10.69, 1.043], [0.032, 5.96, 5.371], [0.02, 7.54, 7.339], [2.028, 9.062, 7.344], [2.115, 10.68, 5.251], [4.283, 0.05, 1.03], [4.29, 1.625, 3.164], [6.576, 3.045, 3.207], [6.473, 4.592, 1.045], [4.275, 0.028, 5.273], [4.286, 1.645, 7.342], [6.495, 3.093, 7.287], [6.617, 4.478, 5.25], [4.167, 5.945, 1.017], [4.175, 7.515, 3.091], [6.467, 9.065, 3.147], [6.496, 10.778, 0.97], [4.303, 5.817, 5.286], [4.295, 7.64, 7.413], [6.588, 9.046, 7.376], [6.492, 10.76, 5.345], [0.023, 0.141, 9.553], [0.019, 1.609, 11.56], [2.038, 3.105, 11.547], [2.102, 4.548, 9.445], [0.029, 0.138, 13.571], [0.034, 1.598, 15.768], [2.131, 3.161, 15.786], [2.011, 4.453, 13.675], [0.095, 6.055, 9.351], [0.112, 7.445, 11.587], [2.123, 9.127, 11.555], [2.111, 10.69, 9.449], [0.032, 5.96, 13.778], [0.02, 7.54, 15.745], [2.028, 9.062, 15.751], [2.115, 10.68, 13.658], [4.283, 0.05, 9.437], [4.29, 1.625, 11.571], [6.576, 3.045, 11.614], [6.473, 4.592, 9.452], [4.275, 0.028, 13.68], [4.286, 1.645, 15.749], [6.495, 3.093, 15.694], [6.617, 4.478, 13.657], [4.167, 5.945, 9.424], [4.175, 7.515, 11.498], [6.467, 9.065, 11.554], [6.496, 10.778, 9.377], [4.303, 5.817, 13.693], [4.295, 7.64, 15.82], [6.588, 9.046, 15.783], [6.492, 10.76, 13.752], [0.061, 12.13, 17.759], [8.554, 1.485, 19.993], [2.095, 3.296, 20.033], [2.021, 4.743, 17.834], [8.592, 0.09, 22.308], [0.045, 1.391, 24.314], [1.966, 3.13, 24.264], [2.111, 4.823, 22.206], [8.599, 6.133, 17.882], [0.032, 7.538, 19.977], [1.972, 9.107, 19.909], [2.0, 10.564, 17.918], [0.077, 6.22, 22.13], [8.525, 7.466, 24.288], [2.146, 8.965, 24.327], [2.032, 10.614, 22.068], [4.204, 11.994, 17.919], [4.372, 1.707, 19.947], [6.529, 3.197, 19.886], [6.614, 4.646, 17.914], [4.356, 12.122, 22.077], [4.269, 1.57, 24.3], [6.648, 3.014, 24.348], [6.487, 4.698, 22.084], [4.339, 6.059, 17.781], [4.263, 7.699, 20.068], [6.633, 9.001, 20.016], [6.562, 10.482, 17.825], [4.216, 6.17, 22.278], [4.37, 7.568, 24.209], [6.435, 8.835, 24.251], [6.608, 10.503, 22.192], [0.061, 12.13, 26.276], [8.554, 1.485, 28.509], [2.095, 3.296, 28.549], [2.021, 4.743, 26.35], [8.592, 0.09, 30.824], [0.045, 1.391, 32.831], [1.966, 3.13, 32.78], [2.111, 4.823, 30.723], [8.599, 6.133, 26.398], [0.032, 7.538, 28.494], [1.972, 9.107, 28.425], [2.0, 10.564, 26.434], [0.077, 6.22, 30.647], [8.525, 7.466, 32.805], [2.146, 8.965, 32.844], [2.032, 10.614, 30.584], [4.204, 11.994, 26.436], [4.372, 1.707, 28.463], [6.529, 3.197, 28.402], [6.614, 4.646, 26.43], [4.356, 12.122, 30.593], [4.269, 1.57, 32.817], [6.648, 3.014, 32.865], [6.487, 4.698, 30.601], [4.339, 6.059, 26.297], [4.263, 7.699, 28.585], [6.633, 9.001, 28.533], [6.562, 10.482, 26.342], [4.216, 6.17, 30.795], [4.37, 7.568, 32.726], [6.435, 8.835, 32.768], [6.608, 10.503, 30.709]]}, "superlattice_after_relaxing": {"cell_A": [[8.608, 0.0, 0.0], [0.0, 12.174, 0.0], [0.0, 0.0, 33.847]], "symbols": ["Zn", "Se", "Zn", "Se", "Zn", "Te", "Zn", "Se", "Zn", "Te", "Zn", "Te", "Zn", "Se", "Zn", "Te", "Zn", "Te", "Zn", "Te", "Zn", "Te", "Zn", "Se", "Zn", "Te", "Cd", "Te", "Cd", "Te", "Zn", "Te", "Zn", "Se", "Zn", "Se", "Zn", "Te", "Zn", "Se", "Zn", "Te", "Zn", "Te", "Zn", "Se", "Zn", "Te", "Zn", "Te", "Zn", "Te", "Zn", "Te", "Zn", "Se", "Zn", "Te", "Cd", "Te", "Cd", "Te", "Zn", "Te", "Ga", "Sb", "In", "As", "Al", "P", "In", "As", "Al", "As", "Ga", "As", "Al", "As", "In", "Sb", "In", "Sb", "Al", "As", "In", "Sb", "In", "Sb", "In", "Sb", "Al", "Sb", "Al", "P", "Al", "Sb", "Ga", "Sb", "In", "As", "Al", "P", "In", "As", "Al", "As", "Ga", "As", "Al", "As", "In", "Sb", "In", "Sb", "Al", "As", "In", "Sb", "In", "Sb", "In", "Sb", "Al", "Sb", "Al", "P", "Al", "Sb"], "positions_A": [[0.025, 0.218, 0.896], [0.014, 1.542, 3.073], [2.035, 3.053, 3.16], [2.116, 4.574, 1.105], [0.03, 0.094, 5.122], [0.034, 1.553, 7.342], [2.116, 3.141, 7.374], [2.009, 4.428, 5.265], [0.09, 6.039, 0.911], [0.1, 7.399, 3.195], [2.1, 9.069, 3.205], [2.088, 10.684, 1.129], [0.026, 5.934, 5.384], [0.014, 7.508, 7.361], [2.027, 9.016, 7.384], [2.113, 10.637, 5.29], [4.276, -0.02, 1.133], [4.297, 1.578, 3.237], [6.584, 2.987, 3.271], [6.47, 4.595, 1.159], [4.272, -0.018, 5.329], [4.276, 1.621, 7.37], [6.498, 3.055, 7.32], [6.613, 4.447, 5.287], [4.191, 6.041, 0.789], [4.172, 7.494, 2.986], [6.474, 9.035, 3.135], [6.493, 10.696, 0.892], [4.303, 5.809, 5.207], [4.295, 7.594, 7.382], [6.583, 9.013, 7.369], [6.491, 10.723, 5.332], [0.022, 0.093, 9.545], [0.021, 1.569, 11.557], [2.032, 3.081, 11.523], [2.099, 4.531, 9.436], [0.029, 0.104, 13.575], [0.033, 1.51, 15.833], [2.09, 3.169, 15.838], [1.996, 4.381, 13.658], [0.091, 6.035, 9.377], [0.105, 7.421, 11.626], [2.126, 9.098, 11.614], [2.114, 10.644, 9.487], [0.029, 5.882, 13.779], [0.017, 7.477, 15.772], [1.988, 9.107, 15.88], [2.116, 10.66, 13.713], [4.278, 0.018, 9.447], [4.285, 1.601, 11.56], [6.578, 3.004, 11.64], [6.478, 4.56, 9.481], [4.275, 0.022, 13.665], [4.3, 1.686, 15.7], [6.544, 3.159, 15.858], [6.617, 4.411, 13.703], [4.172, 5.925, 9.415], [4.17, 7.47, 11.511], [6.453, 9.039, 11.566], [6.488, 10.738, 9.374], [4.289, 5.749, 13.705], [4.295, 7.702, 15.737], [6.624, 9.026, 15.775], [6.49, 10.751, 13.755], [0.08, 12.076, 18.01], [8.561, 1.555, 20.094], [2.096, 3.353, 19.991], [2.03, 4.712, 17.733], [8.598, 0.119, 22.36], [0.047, 1.438, 24.336], [1.981, 3.164, 24.252], [2.121, 4.856, 22.192], [8.626, 6.134, 17.881], [0.053, 7.567, 19.954], [1.998, 9.148, 19.878], [2.007, 10.551, 17.85], [0.083, 6.248, 22.114], [8.529, 7.5, 24.27], [2.154, 9.003, 24.303], [2.039, 10.655, 22.043], [4.21, 12.019, 17.875], [4.374, 1.755, 19.885], [6.542, 3.251, 19.808], [6.623, 4.652, 17.794], [4.372, 12.159, 22.026], [4.274, 1.588, 24.272], [6.642, 3.05, 24.305], [6.487, 4.731, 22.037], [4.332, 5.989, 17.987], [4.272, 7.744, 20.152], [6.643, 9.024, 20.034], [6.582, 10.52, 17.874], [4.223, 6.201, 22.321], [4.375, 7.598, 24.241], [6.435, 8.868, 24.264], [6.619, 10.53, 22.207], [0.059, 12.176, 26.281], [8.543, 1.513, 28.516], [2.084, 3.325, 28.561], [2.021, 4.765, 26.353], [8.582, 0.122, 30.831], [0.033, 1.503, 32.766], [2.02, 3.126, 32.686], [2.11, 4.9, 30.718], [8.601, 6.158, 26.374], [0.028, 7.572, 28.459], [1.959, 9.151, 28.389], [1.999, 10.61, 26.407], [0.062, 6.292, 30.63], [8.527, 7.495, 32.794], [2.174, 8.915, 32.729], [2.025, 10.653, 30.548], [4.202, 12.044, 26.443], [4.37, 1.738, 28.496], [6.527, 3.232, 28.37], [6.613, 4.674, 26.396], [4.357, 12.142, 30.633], [4.25, 1.504, 32.917], [6.57, 2.974, 32.683], [6.474, 4.771, 30.539], [4.337, 6.087, 26.322], [4.255, 7.755, 28.58], [6.633, 9.037, 28.518], [6.561, 10.528, 26.342], [4.219, 6.236, 30.785], [4.37, 7.513, 32.789], [6.417, 8.847, 32.775], [6.605, 10.511, 30.71]]}, "run_times": ["r²SCAN+rVV10 relaxation of a strained layer in VASP, 2 runs (32 atoms): 2,359 to 2,453 s each on 16 vCPUs (Intel Xeon).", "r²SCAN and HSE06 levels of a strained layer in VASP, 2 runs (32 atoms): 1,675 to 2,401 s each on 16 vCPUs (AMD EPYC).", "r²SCAN levels of a strained layer, without and with spin–orbit coupling, in VASP, 2 runs (32 atoms): 716 to 1,021 s each on 16 vCPUs (AMD EPYC).", "r²SCAN relaxation of the superlattice in VASP (128 atoms): 4,906 s on 60 vCPUs (AMD EPYC)."]}